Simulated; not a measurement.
{"series": "SiH4* → SiH3* + H* on Ru(10-15)", "what_changes": "the layer that covers the face", "about": "These values are gathered from the members' own records, and the series may have further members that aren't given here. A pair of members is compared in the methods that have both. The methods disagree on it if two put it in opposite orders, each by more than any stated margin, and it's otherwise too close to tell if one is within that margin. Signs are counted likewise. A percentage is null where the mean size is within the margin. Agreement between methods doesn't show that they're right.", "quantities": [{"quantity": "the top above the free molecule, in eV", "methods_and_checks": ["Plane-wave PAW DFT. rev-vdW-DF2 made the structures and vibrations, from starts that learned potentials proposed, and r²SCAN+rVV10, optB88-vdW and RPBE are single points on those structures. optB88-vdW is close kin to rev-vdW-DF2, so their agreement shows little. RPBE has no dispersion, so it binds large fragments too weakly, to the slab and to each other. A star marks what is adsorbed. Energies are electronic, with no zero-point energy unless they say so. PET-MAD ran with D3 dispersion. A covered cell keeps its whole layer, and no barrier to getting through that is counted. Against 15 barriers of small molecules on Ru, Rh, Ir and NiAl, derived from measurements (three are those of functionals that match molecular beams, one of them RPBE), the mean absolute error was 0.41 eV (46% of the mean size) in rev-vdW-DF2, 0.50 (55%) in r²SCAN+rVV10, 0.35 (39%) in optB88-vdW and 0.16 (18%) in RPBE. On average rev-vdW-DF2 put the 7 from the gas 0.56 eV (77%) too low, the 5 splittings on the surface 0.29 eV (31%) too low and the 3 recombinations 0.28 eV (22%) too high. In rev-vdW-DF2, 29 differences between them of over 0.2 eV (0.87 on average) were 58% off, and 86% had the right sign. So rev-vdW-DF2 missed our pass mark (0.2 eV and 25%, with differences under 50% off and 85% right in sign). RPBE met it. Trends between faces are barely tested. No measured case had a halogen, a precursor or a large ligand, or was on Mo or a silicide. That check is of clean faces. Among spectators only two values were checked, water's binding among O on Ru and CO's barrier to burning among O on Rh (with 0.44 of a layer, against the measured 0.5), and the mean absolute error was 0.18 eV (20% of the mean size) in rev-vdW-DF2, 0.33 (37%) in r²SCAN+rVV10, 0.18 (21%) in optB88-vdW and 0.27 (30%) in RPBE. These are too few for a pass."], "members": [{"member": "acac*, 3 in the cell, or 1.8 a nm² (acac is acetylacetonate, C5H7O2)", "note": "Its own record lists doubts.", "rev-vdW-DF2": -3.14, "r²SCAN+rVV10": -3.66, "optB88-vdW": -2.8, "RPBE": -2.03}, {"member": "Me-amd*, 4 in the cell, or 2.4 a nm² (Me-amd is N,N'-dimethylacetamidinate, C4H9N2)", "note": "On the lowest proposed path DFT found no saddle, and its start relaxed straight to the products. Its own record lists doubts.", "r²SCAN+rVV10": -2.56, "optB88-vdW": -1.73, "RPBE": -0.68}, {"member": "Si*, 8 in the cell, or 5.9 a nm²", "note": "In DFT a rough band between a minimum of the reactants and one of the products showed no saddle above both, so the top is the highest minimum on it. Its own record lists doubts.", "rev-vdW-DF2": -1.93, "r²SCAN+rVV10": -2.25, "optB88-vdW": -1.74, "RPBE": -1.2}, {"member": "O*, 12 in the cell, or 8.9 a nm²", "note": "The saddle's mode hardly changes the reacting Si–H distance, so it's mainly another motion, such as a turn, a slide or an approach to the slab. Its own record lists doubts. ", "rev-vdW-DF2": -1.06, "r²SCAN+rVV10": -1.28, "optB88-vdW": -0.96, "RPBE": -0.3}]}]}